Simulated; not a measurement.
{"molecule": "Ru(MeCp)(dmpd)", "what": "The cross section and rate for the ionisation of (2,4-dimethylpentadienyl)(methylcyclopentadienyl)ruthenium by electrons, with its polarisability, in the gas", "formula": "C13H18Ru", "ligands": {"MeCp": "methylcyclopentadienyl", "dmpd": "2,4-dimethylpentadienyl"}, "about": "Each species is calculated as one molecule in vacuum, in its lowest form found. Molecules are chosen to fill series, and some have never been made.", "series": ["The ions of Ru(dmpd)X, in the gas", "The ions of Ru(MeCp)X, in the gas", "The ions of Ru(MeCp)₂₋ₙ(dmpd)ₙ, in the gas"], "method": {"structure": "The lowest form found of the neutral, a singlet, from starts that the learned potential OrbMol-v2 proposed. It was relaxed in ωB97X-D3(BJ), in PySCF.", "cross_section": "The binary-encounter-Bethe (BEB) model of Kim and Rudd (Phys. Rev. A 50, 3954), a formula with no fitted constant, on the binding and kinetic energies of Hartree–Fock orbitals from PySCF 2.15.1. Those are in def2-TZVP. The level with the largest share (65%) of the orbital that ωB97X-D3(BJ)'s ion lacks is moved to ωB97M-V's vertical ionisation energy, as is any that lies above that, and the others keep Hartree–Fock's energies, which are often too deep. The rates depend strongly on those levels, so they're rougher than the peak. It's the total over all the ions that a collision gives, but leaves out excitation followed by autoionisation. Orbitals of like energies are listed together. Atoms beyond Ne have that basis uncontracted, and SBKJC core potentials, after Huo and Kim (Chem. Phys. Lett. 319, 576). Ionisation from those cores is left out.", "on_G₀W₀'s_levels": "The same sum, on ωB97X-D3(BJ)'s orbitals in that basis, with their binding energies from PySCF's G₀W₀ (density-fitted, by analytic continuation), and with no level moved. Each estimates a band of the photoelectron spectrum, without spin–orbit coupling, though beyond about 20 eV a real band often breaks up into satellites. Levels that DFT puts deeper than 40 eV only keep DFT's energies, and are marked so. A level's make-up is Löwdin's, in the free atoms' orbitals.", "dipole_and_polarisability": "ωB97M-V without its VV10 term, in PySCF, with all electrons in x2c-TZVPPall and diffuse functions. The polarisability is the electronic part alone, from the dipole in small static fields."}, "checks_against_measurements": ["On 1 measured peak cross section of a transition metal's compound, BEB on Hartree–Fock's levels is off by 0.30 Å² (2.0%), but that is too few to judge. BEB on G₀W₀'s levels is off by 9.7%.", "The rates, and the cross sections away from the peak, aren't checked.", "On 23 measured first photoelectron bands of transition metals' compounds (mostly closed shells), G₀W₀ is off by a mean of 0.25 eV (2.6%) and at most 0.7 eV, which passes the limit of 5% that was set beforehand. Their deeper levels aren't checked.", "On 16 measured polarisabilities (of hydrides, halides, three metallocenes and OsO4), ωB97M-V is off by a mean of 0.31 Å³ (3.6%), which passes the limit of 6% that was set beforehand, as do its trends. It had no case like this one, so this counts as unchecked."], "vertical_ionisation_energy_eV": {"ωB97M-V": 6.98, "PBE0-D3(BJ)": 6.92, "r²SCAN-D4": 6.9, "B2GP-PLYP-D3(BJ)": 7.16}, "Hartree–Fock_orbitals_[binding_eV,kinetic_eV,electrons]": [[8.1, 33.4, 2], [8.7, 34.9, 2], [9.5, 57.3, 4, "moved to the ionisation energy"], [10.1, 50.1, 4], [10.4, 39.4, 2], [11.8, 31.2, 2], [13.1, 34.6, 2], [13.5, 35.2, 2], [13.9, 32.4, 6], [14.1, 38.2, 2], [14.4, 29.3, 2], [14.8, 34.6, 2], [15.1, 29.3, 2], [15.2, 32.6, 4], [15.6, 27.3, 6], [16.2, 25.5, 2], [16.6, 30.1, 2], [17.5, 28.5, 2], [18.8, 31.9, 4], [19.7, 32.9, 2], [20.3, 35.1, 2], [21.0, 37.2, 2], [24.7, 38.6, 4], [25.4, 36.5, 4], [26.2, 41.0, 2], [27.7, 38.2, 2], [28.7, 38.5, 2], [30.6, 39.4, 2], [32.0, 38.4, 2], [59.3, 59.6, 6], [86.7, 37.2, 2], [305.6, 435.9, 26]], "BEB_cross_section_Å²": {"8 eV": 0.412, "10 eV": 1.9, "12 eV": 3.96, "15 eV": 7.4, "20 eV": 15.0, "30 eV": 26.1, "50 eV": 35.4, "70 eV": 37.3, "100 eV": 36.2, "200 eV": 28.7, "500 eV": 16.8, "1000 eV": 10.2}, "its_peak": {"eV": 73, "Å²": 37.3}, "BEB_rate_coefficient_for_Maxwellian_electrons_m³_per_s": {"kT = 2 eV": {"value": 2.3e-15, "with_the_methods'_highest_and_lowest_ionisation_energies": [2.1e-15, 2.4e-15]}, "kT = 3 eV": {"value": 1.2e-14, "with_the_methods'_highest_and_lowest_ionisation_energies": [1.2e-14, 1.3e-14]}, "kT = 5 eV": {"value": 6.2e-14, "with_the_methods'_highest_and_lowest_ionisation_energies": [6.1e-14, 6.3e-14]}, "kT = 10 eV": {"value": 2.8e-13, "with_the_methods'_highest_and_lowest_ionisation_energies": [2.8e-13, 2.8e-13]}}, "on_G₀W₀'s_levels": {"G₀W₀_levels_[binding_eV,kinetic_eV,electrons,make-up]": [[7.2, 46.9, 2, "50% C 2p, 43% Ru 4d"], [7.2, 62.7, 2, "81% Ru 4d"], [8.0, 43.1, 2, "59% C 2p, 32% Ru 4d"], [8.1, 47.5, 2, "48% C 2p, 47% Ru 4d"], [8.3, 45.2, 2, "54% C 2p, 40% Ru 4d"], [9.6, 41.0, 2, "67% C 2p, 26% Ru 4d"], [9.8, 41.5, 2, "68% C 2p, 23% Ru 4d"], [10.9, 32.1, 2, "79% C 2p"], [11.9, 35.7, 2, "70% C 2p, 24% H 1s"], [12.5, 35.9, 4, "70% C 2p, 24% H 1s"], [12.7, 31.7, 4, "70% C 2p, 24% H 1s"], [12.7, 38.5, 2, "85% C 2p"], [13.3, 29.8, 2, "62% C 2p, 34% H 1s"], [13.4, 35.3, 2, "73% C 2p, 23% H 1s"], [13.8, 32.2, 6, "67% C 2p, 26% H 1s"], [14.4, 28.3, 6, "65% C 2p, 28% H 1s"], [14.7, 26.2, 2, "74% C 2p"], [15.0, 30.5, 2, "68% C 2p, 24% H 1s"], [15.8, 28.6, 2, "67% C 2p, 23% H 1s"], [16.8, 32.8, 4, "53% C 2p, 26% H 1s"], [17.6, 32.5, 2, "50% C 2p, 25% H 1s"], [18.0, 35.8, 2, "51% C 2p, 24% C 2s"], [18.4, 37.9, 2, "48% C 2p, 27% C 2s"], [21.5, 39.0, 6, "46% C 2s, 27% C 2p"], [22.3, 36.7, 2, "45% C 2s, 27% H 1s"], [22.3, 41.9, 2, "54% C 2s, 29% C 2p"], [23.8, 39.0, 2, "57% C 2s, 24% C 2p"], [24.4, 39.3, 2, "62% C 2s, 21% C 2p"], [25.7, 40.1, 2, "71% C 2s"], [26.8, 39.1, 2, "62% C 2s, 23% C 2p"], [52.3, 59.9, 6, "97% Ru 4p", "DFT's"], [75.8, 37.4, 2, "93% Ru 4s", "DFT's"], [279.7, 435.5, 26, "99% C 1s", "DFT's"]], "BEB_cross_section_Å²": {"8 eV": 0.311, "10 eV": 2.15, "12 eV": 4.49, "15 eV": 9.23, "20 eV": 18.4, "30 eV": 31.0, "50 eV": 40.8, "70 eV": 42.5, "100 eV": 40.9, "200 eV": 32.1, "500 eV": 18.7, "1000 eV": 11.3}, "its_peak": {"eV": 70, "Å²": 42.5}, "BEB_rate_coefficient_for_Maxwellian_electrons_m³_per_s": {"kT = 2 eV": 2.6e-15, "kT = 3 eV": 1.5e-14, "kT = 5 eV": 7.4e-14, "kT = 10 eV": 3.3e-13}, "agreement": "Its first level, at 7.18 eV, is 3% above ωB97M-V's vertical ionisation energy without its spin–orbit shift. Its peak is 14% above that on Hartree–Fock's levels, and its rate at kT = 3 eV is 18% above theirs."}, "in_ωB97M-V": {"dipole_moment_D": 1.22, "mean_polarisability_Å³": 26.1}, "atoms_in_ωB97X-D3(BJ)_Å": "Ru 0.000 0.000 0.000; C -1.023 -1.877 -0.631; C 0.361 -1.940 -0.983; C 0.912 -2.133 -2.365; C 1.124 -1.839 0.225; C 0.199 -1.710 1.319; C -1.126 -1.740 0.786; H -1.855 -1.921 -1.335; H 1.910 -1.680 -2.456; H 0.999 -3.207 -2.601; H 0.257 -1.674 -3.120; H 2.210 -1.890 0.298; H 0.464 -1.626 2.373; H -2.050 -1.668 1.359; C 1.051 1.478 1.139; C -0.360 1.725 1.205; C -1.091 1.688 2.528; C -1.142 1.839 0.010; C -0.690 1.535 -1.316; C -1.734 1.322 -2.389; C 0.694 1.271 -1.580; H 1.505 1.172 2.088; H 1.708 2.105 0.536; H -2.135 1.359 2.414; H -1.092 2.689 2.992; H -0.585 1.002 3.224; H -2.226 1.913 0.146; H -1.407 0.538 -3.089; H -2.707 1.027 -1.966; H -1.876 2.247 -2.973; H 0.892 0.821 -2.560; H 1.474 1.964 -1.266", "run_times": ["ωB97X-D3(BJ) relaxations of a neutral species, with its vibrations, and its single points in four functionals and with spin–orbit coupling, and its ions at that structure, its Hartree–Fock orbitals and its dipole in small fields, in PySCF (32 atoms): 2,498 s on 16 vCPUs (AMD EPYC).", "ωB97X-D3(BJ) single points of a neutral and its cation, with the neutral's Hartree–Fock orbitals and G0W0 levels, in PySCF (32 atoms): 416 s on 32 vCPUs (AMD EPYC)."]}